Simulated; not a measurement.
{"formula": "PrMnSi2", "space_group": "Cmcm", "property": "electric field gradients and quadrupole couplings", "method": {"name": "r²SCAN", "program": "our DFT code", "known_error": "In our tests on 74 crystals, none a known magnet or with a U, 83 quadrupole couplings lay typically 10% from the measured ones, but small ones can be far off, and in four salts with nearly degenerate d orbitals Fe's Mössbauer splittings were mostly 1.6 to 3 times too large."}, "notes": ["The gradients are for atoms at rest. Vzz is the tensor's principal value of largest size. A coupling is the size of eQVzz/h, for the isotope's tabulated quadrupole moment Q (Stone, IAEA, INDC(NDS)-0833, 2021). A site's number counts its element's sites in the structure's order.", "The gradients are those of the magnetic state, whose order, uneven filling of the orbitals or slight distortion can give a site a gradient or an asymmetry that the structure's symmetry forbids. Where it makes a site's atoms differ, the largest is given. An NQR line leaves out the hyperfine field of that order, which would split it.", "In our tests on five metals of lanthanides with 4f in the core, each relaxed in both codes, our DFT code's and VASP's gradients at atoms other than the lanthanide and Pt differed by up to a quarter, and small ones and their asymmetries by more.", "Any hyperfine field from the 4f moments of Pr is left out.", "The remaining notes are on the crystal's structure and ground state.", "Pr is calculated as trivalent, with its 4f electrons held in the core, so their moment and levels are left out. Its PAW file is pslibrary's, regenerated with an added f projector that was set by agreement with VASP.", "r²SCAN can give a metal moments that are too large, or that the real one lacks, and can choose the wrong order."], "caution": "Some of these results are doubtful; see the notes after them.", "values": {"sites": {"Pr": {"Vzz_1e21_V_per_m2": null}, "Mn": {"Vzz_1e21_V_per_m2": 0.65, "asymmetry": 0.93, "Vzz_axis": "at 61° to its shortest bond (to Si)", "isotope": "55Mn", "quadrupole_coupling_size_MHz": 5.17, "highest_NQR_line_MHz": 1.38}, "Si1": {"Vzz_1e21_V_per_m2": 3.62, "asymmetry": 0.13}, "Si2": {"Vzz_1e21_V_per_m2": -2.33, "asymmetry": 0.79}}}, "structure": {"cell": {"a": 4.197, "b": 17.581, "c": 4.095}, "sites": [["Pr", "4c", 0, 0.1001, 0.25], ["Mn", "4c", 0, 0.7507, 0.25], ["Si", "4c", 0, 0.3271, 0.25], ["Si", "4c", 0, 0.4654, 0.25]], "relaxed_in": "r²SCAN", "starting_structure": "a calculated one from the Materials Project"}, "ground_state": {"method": "r²SCAN", "program": "our DFT code", "energy_above_hull_meV_per_atom": 0, "magnetic_order_without_4f_moments": "antiferromagnetic"}, "notes_on_the_results": {"notes": ["In 10²¹ V/m², Vzz comes out as −2.52 (asymmetry 0.60) at Pr. That isn't given as a value, since the 4f electrons are frozen as a round shell, which leaves out their own gradient.", "By Löwdin's projections, Mn's d orbitals hold 5.70 electrons, and dxy + dx²−y² − (dxz + dyz)/2 − dz² is +0.02, with z along the axis of Vzz. These counts move charge from anions to cations, so they compare only between sites with like neighbours, and to about 0.03 electron. A positive imbalance makes Vzz more positive, but uneven p orbitals, which aren't counted, often outweigh it.", "At Si1 and Si2, a coarser mesh of k-points may change the gradient by up to a quarter, or by 0.04 × 10²¹ V/m² where it is small.", "Where the asymmetry is near 1, Vzz's sign and axis say little.", "The remaining notes are on the crystal's structure and ground state.", "Learned potentials relaxed some other structures of this formula and put them higher, and DFT didn't calculate them, so one may still be lower.", "In its magnetic order, a distortion shifts atoms by up to 0.04 Å, which is averaged out in the structure that is given."]}, "run_times": {"this_property": ["Our DFT code, r²SCAN single point with electric field gradients, 2 runs (16 atoms, spin-polarised): 26 s (294 k-points) and 50 s (616 k-points) on 16 vCPUs (AMD EPYC).", "Our DFT code, r²SCAN single point (16 atoms, 384 k-points, spin-polarised): 54 s on 16 vCPUs (AMD EPYC).", "Together these used 35 vCPU-minutes."]}}